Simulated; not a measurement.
{"formula": "BaCa3(CO3)4", "space_group": "R32", "property": "band gap under pressure", "method": {"name": "r²SCAN, from cells of slightly less and more volume with the shape and atoms relaxed, at 0 K", "program": "dft", "known_error": "In our tests of r²SCAN on nine mostly stiff crystals without moments, the gap's dE/d ln V was on average 1.0 eV from the measured one and its dE/dP 7 meV per GPa, though a soft crystal's error per GPa can be many times that."}, "notes": ["The remaining notes are on the crystal's structure and ground state.", "The gap in r²SCAN is typically 20 to 30% too narrow, by our tests."], "caution": "Some of these results are doubtful; see the notes after them.", "values": {"gap_slope_with_pressure_meV_per_GPa": 29.8, "gap_slope_with_log_volume_eV": -2.15, "least_direct_gap_slope_with_log_volume_eV": null, "hydrostatic_bulk_modulus_GPa": 71.9}, "structure": {"cell": {"a": 10.248, "c": 8.893}, "sites": [["Ba", "3a", 0, 0, 0], ["Ca", "9d", 0.5388, 0, 0], ["C", "3b", 0, 0, 0.5], ["C", "9e", 0.4599, 0, 0.5], ["O", "9e", 0.5864, 0, 0.5], ["O", "9e", 0.8742, 0, 0.5], ["O", "18f", 0.003, 0.2089, 0.8165]], "relaxed_in": "r²SCAN", "starting_structure": "a calculated one from the Alexandria database"}, "ground_state": {"method": "r²SCAN", "program": "dft", "energy_above_hull_meV_per_atom": 21, "band_gap_eV": 5.41, "magnetic_order": "none"}, "notes_on_the_results": {"notes": ["With 2% less and more volume (steps of 0.02 in ln V), and the shape and atoms relaxed, the pressure changes by +1.50 and −1.38 GPa, which is a bulk modulus of 71.9 GPa. Each 1% of volume changes a by 0.16% and c by 0.68%.", "The r²SCAN gap changes by +40 meV when squeezed and by −46 meV when stretched, so dE/d ln V is −2.15 eV and dE/dP is 29.8 meV per GPa.", "The least direct gap changes by +59 meV when squeezed and by −74 meV when stretched. Those make no single slope. The squeezed side alone gives a dE/d ln V of −2.97 eV and the stretched side −3.68, and neither counts as a result.", "In this method a strain lowers the structure's energy, so it is mechanically unstable, and these results are for it with its symmetry kept."]}, "run_times": {"this_property": ["r²SCAN relaxation in a fixed cell, 5 runs (20 atoms, 175 k-points): from 13 s (2 steps) to 24 s (5 steps) on 16 vCPUs (AMD EPYC), summing to 84 s.", "r²SCAN single point with band energies, 3 runs (20 atoms, 54 k-points): from 30 s (bands at 34 k-points) to 39 s (bands at 26 k-points) on 4 vCPUs, summing to 1.7 min.", "Together these used 29 vCPU-minutes."]}}